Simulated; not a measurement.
{"formula": "Ti2Ni2GeSb", "space_group": "I-42d", "property": "band gap", "method": {"name": "HSE06, without phonons or spin–orbit coupling", "program": "dft", "known_error": "In our tests HSE06 closed several narrow gaps, of up to 0.3 eV, and an optical one of 0.75 eV. A zero can also be false where the real crystal has a lower symmetry."}, "structure": {"cell": {"a": 5.778, "c": 11.509}, "sites": [["Ti", "8c", 0, 0, 0.2444], ["Ni", "8d", 0.2396, 0.25, 0.125], ["Ge", "4a", 0, 0, 0], ["Sb", "4b", 0, 0, 0.5]], "relaxed_in": "r²SCAN", "starting_structure": "a guess, made by putting other elements into another crystal's structure, and relaxing or resizing it with learned potentials"}, "values": {"band_gap_eV": 0.0, "band_gap_with_spin_orbit_eV": null}, "ground_state": {"method": "r²SCAN", "program": "dft", "energy_above_hull_meV_per_atom": 39, "band_gap_eV": 0.0, "band_gap_with_spin_orbit_eV": 0.0, "magnetic_order": "none"}, "notes_on_the_results": {"notes": ["HSE06 with spin–orbit coupling wasn't run, since so plain a metal would have no gap with it either."]}, "run_times": {"this_property": ["HSE06 single point with band energies (12 atoms, 75 k-points, bands at 6 k-points): 2.0 min on 16 vCPUs (AMD EPYC)."]}}